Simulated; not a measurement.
{"material": "amorphous SiO₂/largely crystalline HfO₂ with an oxide layer of 75% Ti and 25% Ga", "family": "dipole layers between amorphous silica and largely crystalline hafnia", "design": {"dopant": "Ga", "codopant": "Ti", "share": 75}, "added_cations_1e14_per_cm2": {"Ga": 1.81, "Ti": 5.44}, "method": "Learned potentials made this structure. NEP89 quenched the two films, and PET-MAD relaxed them, and then, with every mass set to 25 u, melted the middle of the stack at 5000 K, held it at 3200 K for 4.5 ps, cooled it to 1400 K in 9 ps and then to 100 K, and relaxed it. r²SCAN at 500 eV (PAW, Γ point, dipole correction) then relaxed it for up to 12 steps, towards 0.12 eV/Å. Atoms tagged 0 stayed where the potentials put them, and those tagged 2 moved as one body. The undoped stacks' and crystalline oxides' values were calculated beforehand in the DFT code, with the same PAW files. A threshold shift is the vacuum step of a blank, which is the same stack with a layer of HfO₂, less this stack's.", "check_against_measurements": "This method missed its check: for six elements, differences between mean shifts were 0.32 V off, where 0.25 was allowed and predicting no change gives 0.44. That supports a large change's direction, and not its size. The other quantities are unchecked. No measured shift was compared for Ga. Measured with Ti alone, in other stacks: about +0.25 V for 1 nm of its oxide (Maeng et al., Applied Physics Letters 96, 082905, 2010).", "limits": "There is no silicon channel, gate metal or fixed charge, and the layer was put at the interface by hand. The potentials have no explicit long-range electrostatics. PET-MAD's energies favour large dipoles more than r²SCAN's do, so it probably exaggerates differences between layers. The slab's free faces can set its gap. The melt's height is fixed by an assumed volume for each oxide, which the added thickness mostly repeats.", "note": "This is one small glass. Its step scatters from glass to glass by 0.6 to 1.2 V, depending on the layer, so only the mean of many is a prediction. A state's shares are as the DFT code divides it among the atoms, and another division would give other shares.", "zero_of_the_shifts": "The blank only adds HfO₂ to HfO₂, which should shift nothing, yet its vacuum step lies 0.26 ± 0.05 V from that of the stack with no layer, for an unknown cause. So the zero of these shifts is unsure by about that much, and those from the blank were mostly more negative than the measured ones.", "threshold_shift_of_all_cells_V": {"mean": 0.003, "standard_error": 0.065, "cells": 126, "mean_from_the_stack_with_no_layer": 0.259}, "r2SCAN": {"vacuum_step_hafnia_less_silica_eV": -0.94, "slab_gap_eV": 2.981, "highest_filled_state_shares": {"Si": 0.0, "O": 0.95, "Hf": 0.05, "Ti": 0.0, "Ga": 0.0}, "lowest_empty_state_shares": {"Si": 0.01, "O": 0.2, "Hf": 0.01, "Ti": 0.78, "Ga": 0.01}, "threshold_shift_V": -0.973, "largest_force_left_eV_per_angstrom": 0.087, "dopants": {"Ga": {"effective_coordination_number": 3.71, "oxygen_bond_angstrom": 1.852, "share_of_its_oxygens_on_Si": 0.33, "share_of_its_oxygens_on_Hf": 0.17}, "Ti": {"effective_coordination_number": 4.55, "oxygen_bond_angstrom": 1.888, "share_of_its_oxygens_on_Si": 0.38, "share_of_its_oxygens_on_Hf": 0.65}}, "Si_O_Si_bridges": 39, "oxygens_on_one_Si": 18, "O_O_bonds": 0}, "structure_from_the_learned_potentials": {"cell_angstrom": [10.5, 10.5, 29.0], "elements": "Si Si O O O O Si Si O Si Si Si O O Si O O O O O Si Si Si O Si Si O O Si Si O Si O O O O O Si Si O O O O O O O O O O O Si O Si O O O Si O O O Si O O O O O O O O Si Si O O O O O O O O Hf Hf O Hf Hf O O Hf O O Hf Hf O O O Hf O O O O O O O Hf O O Hf Hf Hf Hf O O Hf Hf O O O Hf Hf O O O O O O Hf O O Hf Hf O O O O Hf O O Hf O O O Hf O Hf O Ti O Ti O Ti Ga O Ti O Ti O Ga O Ti O O O O O O O O O", "tags": "01010001011101111101010101100000111011110001101110110101101000011001101012222211222222211221121212121111111222211221222111212212121221111122111111111111111111111111111", "positions_angstrom": [[0.085, 1.847, 6.364], [1.533, 5.976, 8.991], [5.733, 1.923, 9.027], [1.587, 2.486, 10.274], [9.48, 2.924, 5.733], [9.494, 8.159, 6.304], [8.336, 3.964, 6.36], [10.244, 9.423, 9.768], [6.788, 7.422, 6.074], [2.235, 3.874, 9.842], [7.554, 9.81, 11.34], [1.502, 1.194, 11.262], [6.843, 3.628, 5.785], [5.207, 6.161, 11.502], [5.192, 7.745, 11.244], [3.294, 4.065, 17.713], [6.756, 3.533, 15.696], [8.156, 9.914, 12.855], [8.656, 5.58, 6.255], [5.642, 1.337, 16.457], [0.212, 9.227, 6.655], [9.442, 4.553, 11.338], [4.4, 2.756, 8.632], [8.97, 6.139, 16.491], [8.275, 7.118, 6.736], [9.258, 6.791, 9.459], [10.153, 7.885, 10.302], [4.267, 8.167, 5.293], [3.259, 9.254, 6.043], [3.869, 7.798, 8.411], [1.657, 8.867, 5.932], [5.261, 3.991, 6.046], [6.622, 0.637, 11.154], [8.657, 5.803, 10.594], [8.659, 9.772, 10.141], [4.216, 2.88, 5.421], [4.118, 8.444, 12.324], [6.826, 1.93, 10.185], [8.244, 0.268, 14.22], [3.837, 3.538, 9.944], [1.594, 2.156, 5.815], [10.28, 0.24, 6.168], [2.362, 7.375, 8.839], [4.716, 8.06, 9.738], [0.815, 1.662, 12.641], [8.092, 7.309, 8.356], [8.308, 1.728, 9.569], [0.612, 0.02, 10.54], [4.447, 5.69, 15.909], [3.715, 9.208, 7.613], [8.495, 7.649, 16.545], [1.982, 4.514, 8.315], [5.203, 6.975, 5.972], [4.331, 3.148, 12.656], [8.313, 3.641, 7.94], [7.405, 10.204, 15.512], [6.904, 0.373, 16.891], [0.012, 2.103, 7.966], [1.875, 5.341, 10.499], [4.516, 6.73, 7.412], [3.172, 1.799, 6.092], [5.078, 5.465, 5.346], [3.427, 1.845, 7.703], [0.119, 5.109, 12.315], [9.899, 3.67, 10.048], [3.462, 0.288, 5.536], [4.916, 3.97, 7.658], [2.997, 0.618, 11.421], [6.634, 8.478, 11.375], [9.313, 2.744, 8.834], [0.115, 9.13, 18.038], [0.502, 9.185, 8.274], [1.341, 5.544, 15.886], [4.377, 4.264, 21.894], [1.9, 2.509, 23.652], [4.709, 6.014, 23.706], [9.959, 2.507, 23.707], [1.9, 6.011, 23.653], [6.062, 2.557, 18.965], [7.155, 7.892, 19.335], [3.266, 9.511, 22.179], [7.149, 9.512, 23.651], [5.854, 7.76, 23.281], [0.603, 4.256, 23.282], [4.377, 0.762, 21.895], [1.849, 7.762, 21.694], [0.602, 7.757, 23.281], [3.08, 5.877, 20.107], [9.836, 0.336, 14.596], [0.605, 0.757, 23.282], [8.517, 9.51, 22.179], [3.152, 2.468, 20.085], [6.968, 7.621, 17.104], [9.629, 0.758, 21.894], [5.385, 2.512, 14.224], [7.099, 7.757, 21.694], [6.385, 4.302, 13.416], [1.9, 9.509, 23.652], [8.426, 2.333, 20.06], [7.151, 6.012, 23.654], [8.045, 6.136, 19.935], [0.137, 2.552, 16.724], [7.427, 4.241, 19.473], [6.143, 5.03, 18.199], [4.064, 3.027, 15.594], [2.765, 7.763, 19.489], [2.141, 4.193, 19.481], [3.266, 6.013, 22.18], [5.852, 0.76, 23.282], [4.708, 9.51, 23.706], [7.147, 2.509, 23.651], [0.716, 2.073, 14.587], [7.082, 0.864, 19.616], [9.96, 6.008, 23.704], [1.849, 4.26, 21.696], [5.209, 7.702, 19.089], [8.516, 2.507, 22.18], [8.517, 6.008, 22.179], [4.706, 2.514, 23.707], [8.135, 1.116, 17.704], [8.026, 9.564, 20.087], [0.171, 0.198, 18.534], [9.627, 4.256, 21.895], [7.575, 1.763, 13.986], [3.266, 2.512, 22.179], [7.099, 0.759, 21.695], [3.078, 0.766, 17.851], [5.852, 4.261, 23.283], [10.216, 4.712, 16.869], [7.097, 4.262, 21.696], [0.727, 5.091, 18.502], [1.849, 0.762, 21.694], [9.628, 7.759, 21.892], [4.836, 7.362, 17.041], [2.99, 7.311, 17.642], [0.704, 2.514, 19.396], [3.761, 0.352, 16.084], [4.634, 0.616, 14.036], [4.378, 7.762, 21.893], [9.959, 9.508, 23.706], [2.071, 0.851, 19.51], [8.839, 3.774, 18.111], [5.384, 3.476, 17.241], [3.132, 9.659, 20.088], [1.034, 5.365, 13.86], [2.752, 5.882, 13.389], [8.036, 3.622, 14.143], [10.471, 6.126, 8.574], [0.265, 8.953, 14.816], [2.59, 7.64, 13.278], [2.128, 9.33, 13.706], [2.983, 4.641, 15.933], [9.063, 8.339, 15.19], [5.397, 4.338, 11.856], [2.062, 0.902, 15.228], [3.55, 10.246, 12.863], [9.717, 3.974, 14.802], [9.822, 2.083, 18.279], [8.604, 3.685, 12.397], [0.883, 8.279, 19.123], [6.563, 3.372, 10.865], [0.689, 7.33, 14.005], [0.77, 9.03, 16.523], [4.407, 9.002, 16.042], [9.097, 8.495, 17.852], [1.873, 3.717, 14.421], [6.328, 10.05, 18.17]]}, "structure_after_r2SCAN": {"cell_angstrom": [10.5, 10.5, 29.0], "elements": "Si Si O O O O Si Si O Si Si Si O O Si O O O O O Si Si Si O Si Si O O Si Si O Si O O O O O Si Si O O O O O O O O O O O Si O Si O O O Si O O O Si O O O O O O O O Si Si O O O O O O O O Hf Hf O Hf Hf O O Hf O O Hf Hf O O O Hf O O O O O O O Hf O O Hf Hf Hf Hf O O Hf Hf O O O Hf Hf O O O O O O Hf O O Hf Hf O O O O Hf O O Hf O O O Hf O Hf O Ti O Ti O Ti Ga O Ti O Ti O Ga O Ti O O O O O O O O O", "tags": "01010001011101111101010101100000111011110001101110110101101000011001101012222211222222211221121212121111111222211221222111212212121221111122111111111111111111111111111", "positions_angstrom": [[0.085, 1.847, 6.364], [1.542, 5.969, 8.982], [5.733, 1.923, 9.027], [1.602, 2.467, 10.262], [9.48, 2.924, 5.733], [9.494, 8.159, 6.304], [8.336, 3.964, 6.36], [10.237, 9.416, 9.74], [6.788, 7.422, 6.074], [2.236, 3.862, 9.825], [7.598, 9.772, 11.256], [1.527, 1.154, 11.223], [6.843, 3.628, 5.785], [5.323, 6.099, 11.464], [5.273, 7.672, 11.196], [3.46, 3.82, 17.633], [6.893, 3.317, 15.649], [8.315, 9.82, 12.718], [8.656, 5.58, 6.255], [5.8, 1.097, 16.346], [0.212, 9.227, 6.655], [9.484, 4.528, 11.343], [4.4, 2.756, 8.632], [9.151, 5.872, 16.351], [8.275, 7.118, 6.736], [9.26, 6.791, 9.469], [10.137, 7.896, 10.318], [4.267, 8.167, 5.293], [3.259, 9.254, 6.043], [3.869, 7.798, 8.411], [1.657, 8.867, 5.932], [5.261, 3.991, 6.046], [6.655, 0.601, 11.136], [8.706, 5.794, 10.621], [8.641, 9.761, 10.005], [4.216, 2.88, 5.421], [4.197, 8.336, 12.284], [6.842, 1.904, 10.171], [8.395, 0.118, 14.114], [3.834, 3.53, 9.935], [1.594, 2.156, 5.815], [10.28, 0.24, 6.168], [2.362, 7.375, 8.839], [4.747, 8.024, 9.717], [0.854, 1.592, 12.612], [8.092, 7.309, 8.356], [8.32, 1.711, 9.549], [0.587, 0.011, 10.524], [4.652, 5.42, 15.802], [3.715, 9.208, 7.613], [8.696, 7.388, 16.442], [1.967, 4.505, 8.3], [5.203, 6.975, 5.972], [4.434, 2.981, 12.599], [8.313, 3.641, 7.94], [7.538, 9.997, 15.362], [7.071, 0.137, 16.767], [0.012, 2.103, 7.966], [1.899, 5.337, 10.482], [4.516, 6.73, 7.412], [3.172, 1.799, 6.092], [5.078, 5.465, 5.346], [3.427, 1.845, 7.703], [0.213, 4.993, 12.303], [9.918, 3.658, 10.038], [3.462, 0.288, 5.536], [4.916, 3.97, 7.658], [3.009, 0.536, 11.349], [6.695, 8.434, 11.313], [9.313, 2.744, 8.834], [0.33, 8.87, 17.932], [0.502, 9.185, 8.274], [1.514, 5.307, 15.825], [4.587, 3.968, 21.782], [2.11, 2.213, 23.539], [4.919, 5.718, 23.593], [10.169, 2.211, 23.594], [2.11, 5.715, 23.54], [6.248, 2.277, 18.88], [7.346, 7.586, 19.235], [3.476, 9.215, 22.066], [7.359, 9.216, 23.538], [6.064, 7.464, 23.168], [0.812, 3.96, 23.169], [4.586, 0.466, 21.782], [2.059, 7.466, 21.581], [0.812, 7.461, 23.168], [3.298, 5.583, 19.997], [9.972, 0.156, 14.535], [0.815, 0.461, 23.169], [8.727, 9.214, 22.066], [3.342, 2.17, 19.964], [7.168, 7.37, 16.992], [9.839, 0.462, 21.781], [5.512, 2.316, 14.123], [7.309, 7.461, 21.581], [6.442, 4.168, 13.432], [2.11, 9.213, 23.539], [8.632, 2.015, 19.936], [7.361, 5.716, 23.541], [8.237, 5.838, 19.825], [0.367, 2.337, 16.683], [7.607, 3.948, 19.372], [6.315, 4.751, 18.123], [4.207, 2.773, 15.522], [3.051, 7.476, 19.37], [2.318, 3.916, 19.402], [3.475, 5.717, 22.067], [6.062, 0.464, 23.169], [4.918, 9.214, 23.593], [7.357, 2.213, 23.538], [0.854, 1.884, 14.571], [7.258, 0.565, 19.501], [10.17, 5.712, 23.591], [2.059, 3.964, 21.583], [5.39, 7.434, 18.954], [8.726, 2.211, 22.067], [8.726, 5.712, 22.066], [4.916, 2.218, 23.594], [8.316, 0.849, 17.576], [8.199, 9.263, 19.964], [0.341, -0.064, 18.433], [9.837, 3.96, 21.782], [7.724, 1.612, 13.9], [3.476, 2.216, 22.066], [7.309, 0.463, 21.582], [3.25, 0.477, 17.731], [6.061, 3.965, 23.17], [10.404, 4.468, 16.83], [7.306, 3.966, 21.583], [0.891, 4.84, 18.472], [2.059, 0.466, 21.582], [9.837, 7.463, 21.779], [5.032, 7.121, 16.883], [3.208, 7.017, 17.514], [0.887, 2.227, 19.337], [3.926, 0.107, 15.955], [4.741, 0.43, 13.915], [4.588, 7.466, 21.78], [10.169, 9.212, 23.593], [2.273, 0.548, 19.408], [9.023, 3.509, 18.024], [5.52, 3.207, 17.189], [3.374, 9.385, 19.98], [1.223, 5.166, 13.804], [2.939, 5.713, 13.333], [8.155, 3.472, 14.154], [10.478, 6.139, 8.586], [0.42, 8.768, 14.713], [2.711, 7.473, 13.2], [2.153, 9.163, 13.552], [3.164, 4.411, 15.854], [9.226, 8.128, 15.105], [5.467, 4.275, 11.901], [2.222, 0.682, 15.109], [3.576, 10.134, 12.765], [9.857, 3.695, 14.778], [10.007, 1.81, 18.224], [8.634, 3.676, 12.395], [1.172, 8.061, 18.991], [6.62, 3.344, 10.861], [0.867, 7.113, 13.982], [0.962, 8.824, 16.407], [4.553, 8.747, 15.875], [9.334, 8.178, 17.767], [2.035, 3.52, 14.34], [6.489, 9.799, 18.032]]}, "run_times": ["melt and quench of 2 cells with the learned potential PET-MAD, 64 runs (167 atoms): 2,525 to 5,817 s each on 4 vCPUs (AMD EPYC, Intel Xeon).", "r²SCAN relaxation, 128 runs (167 atoms): 104 to 1,191 s each on 16 vCPUs (AMD EPYC, Intel Xeon).", "HSE06 single point, 4 runs (167 atoms): 773 to 1,158 s each on 16 vCPUs (Intel Xeon)."]}